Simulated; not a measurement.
{"film": "amorphous In–Ga oxide (In:Ga = 3:1)", "defect": "one H in an oxygen vacancy", "method": "Plane-wave PAW DFT in VASP 6.6.1, with the potentials In_d, Ga_d_GW, Zn, O and H, at 450 eV, in a periodic amorphous cell of about 72 metal atoms, made self-consistent at the one k-point (¼, ¼, ¼). Each run begins with a rough one in PBEsol, which in a charged cell gives a BRMIX warning, as it starts from neutral atoms. Every run is a single point at a structure that r²SCAN relaxed in our DFT code, in a cell that a learned potential had quenched. A defect's structure is a minimum from a search about one site. It needn't be the lowest there, nor its charge the stable one. The cell has one defect for about 100 O, and a uniform background cancels any charge. Its O are matched to the perfect film's by the least movement, which also names any vacant site, and a distance from the defect is from the nearest of that site and its H. r²SCAN and LAK are meta-GGAs, and HSE06 is a screened hybrid. A quadrupole coupling, as NMR sees it, is C_Q = eQV_zz/h, where V_zz is the largest principal value in size of the electric field gradient at the nucleus, with the atoms at rest and no spin. η is that tensor's asymmetry, from 0 to 1, and near 1 the sign of C_Q means little. Q is 2.85783 for ²H, −25.58 for ¹⁷O, 772 for ¹¹⁵In, 107 for ⁷¹Ga and 122 for ⁶⁷Zn, in mb (Pyykkö, Mol. Phys. 116, 1328, 2018), the last good to 8%. The cores are frozen, so their polarisation is left out. The atoms described are any H, any hydroxyl's O, the nearest metal to any H on metal and, where electrons are trapped, the nearby metal or pair of metals whose spheres gain most s electrons in r²SCAN. Beside an H, those must also match the metals that hold the electrons in our DFT code. If that leaves no O or no metal, the most changed one is added, which is that within 4 Å whose 1s level the defect moves most, up or down. In, Ga and Zn count as bonded to O within 2.65, 2.35 and 2.5 Å, and to H within 2.45, 2.2 and 2.25, and H to O within 1.3.", "film's_making": "The film is modelled by 8 cubic, periodic and stoichiometric cells of 180 atoms, with no surface and no hydrogen of their own. A learned potential cooled each from a melt, at 10 K/ps from 1,900 to 700 K, at no pressure. r²SCAN relaxed the cells to zero pressure, though a cube keeps a shear stress of about 1 GPa, and aged them: it put a vacancy (neutral, and +2) or a proton at each O, or a hydride beside each metal atom, relaxed, undid that and relaxed again, and kept any form that was over 0.04 eV lower with no O–O or metal–metal bond. A wider search can still find lower ones. A sputtered or ALD film isn't made so, and its structure may differ.", "known_errors": "Against PySCF's r²SCAN with all electrons in 11 small molecules, the gradients at In, Ga and Zn were on average 10 to 12% too small with the usual potentials, and 2 to 4% with semicore ones, which free the next s and p shells. With either they were about 4% too small at O, and 3% too large at H. In four cells of amorphous InGaZnO₄, semicore potentials raised In's by 10%, Ga's by 9% and Zn's by 4%. No value here is corrected for that. In five defects' cells with the usual potentials, a cutoff of 600 eV or four k-points moved an element's in r²SCAN by under 1% on average. No larger cell was tried, and no second code has repeated a film.", "lab_check": "Against seven measured couplings of Zn, Ga and O in crystalline oxides and hydroxides, r²SCAN's median miss was 20%, which misses our bar of 15%, LAK's 20% and HSE06's 18%. r²SCAN's were 20 to 26% too small at three Ga, 43% at the one Zn, and up to 17% too large at three O. With semicore potentials, which we tried afterwards, its median miss was 18%. We found none at In or H, or in a film.", "series": "Quadrupole couplings: single H atoms in oxygen vacancies in amorphous In–Ga oxide (In:Ga = 3:1)", "cell": {"name": "cell 4, site 170", "atoms_with_no_defect": "In54 Ga18 O108", "side_Å": 13.26, "film's_density_g/cm³": 6.51}, "charge": "+1", "hydrogen_is": "H on metal", "metals_about_the_vacant_site_in_the_perfect_film": "In3", "atoms_within_4_Å_of_the_defect_or_described_below,_by_their_numbers_in_this_cell,_xyz_in_Å": "the vacant site: 0.09 0.10 0.04; H 179: 0.00 0.00 0.00; In 23: -0.90 -1.06 1.44; In 12: 1.55 -0.99 -0.88; In 20: -1.44 1.51 -0.60; O 121: -2.57 0.21 0.65; O 98: 2.55 -0.11 1.13; O 170: 0.96 -2.52 0.31; O 114: -1.86 -0.09 -2.03; O 128: -0.42 0.66 2.84; O 76: 0.13 2.58 -1.57; O 160: 2.09 0.44 -2.27; O 117: -1.88 -2.57 0.12; O 93: -0.91 3.06 0.95; O 102: 0.54 -1.96 2.78; O 112: 0.51 -2.03 -2.83; In 2: -3.15 -1.32 -1.02; In 19: 1.70 -0.27 3.33; In 42: 3.34 1.80 0.59; In 0: 0.25 2.73 2.68; O 77: 1.92 3.14 1.35; In 24: -0.18 -3.80 -0.72; In 27: 0.88 1.87 -3.41", "nuclei": [{"nucleus": "²H of atom 179", "is": "an H on metal", "neighbours_(and_how_many_O_each_metal_has)": "In at 2.00 Å (6 O), In at 2.04 Å (5 O), In at 2.17 Å (5 O); nearest O at 2.66 and 2.72 Å", "C_Q_MHz": {"r²SCAN": -0.033, "LAK": -0.034, "HSE06": -0.034}, "η": {"r²SCAN": 0.43, "LAK": 0.43, "HSE06": 0.42}}, {"nucleus": "¹⁷O of atom 170", "is": "the most changed O within 4 Å", "neighbours_(and_how_many_O_each_metal_has)": "In at 2.00 Å (5 O), In at 2.03 Å (5 O), In at 2.24 Å (6 O), In at 2.62 Å (6 O)", "from_the_defect_Å": 2.72, "in_the_perfect_film": "In at 1.99 Å (5 O), In at 2.06 Å (5 O), In at 2.17 Å (6 O)", "moved_from_there_Å": 0.23, "in_the_perfect_film_in_r²SCAN": {"C_Q_MHz": 5.51, "η": 0.19}, "C_Q_MHz": {"r²SCAN": 4.16, "LAK": 3.84, "HSE06": 4.38}, "η": {"r²SCAN": 0.18, "LAK": 0.17, "HSE06": 0.18}}, {"nucleus": "¹¹⁵In of atom 23", "is": "the nearest metal to an H on metal", "neighbours": "O at 2.17, 2.17, 2.23, 2.24, 2.27 and 2.62 Å; H at 2.00 Å; nearest metal In at 3.29 Å", "from_the_defect_Å": 2.0, "in_the_perfect_film": "O at 2.07, 2.18, 2.19, 2.25, 2.26 and 2.27 Å; nearest metal In at 3.24 Å", "moved_from_there_Å": 0.08, "in_the_perfect_film_in_r²SCAN": {"C_Q_MHz": -215, "η": 0.81}, "C_Q_MHz": {"r²SCAN": 120, "LAK": 120, "HSE06": 127}, "η": {"r²SCAN": 0.79, "LAK": 0.79, "HSE06": 0.78}}], "other_atoms_within_4_Å": {"columns": "the atom (and its neighbours), its distance from the defect in Å, C_Q in MHz in the perfect film in r²SCAN, the same here in r²SCAN, LAK and HSE06, and η here in r²SCAN", "rows": ["In 12 (5 O and 1 H, was 5 O) 2.04 404 -342 -343 -361 0.95", "In 20 (5 O and 1 H, was 6 O) 2.17 201 -152 -150 -161 0.72", "O 121 (In4) 2.66 -2.95 -2.46 -2.29 -2.63 0.88", "O 98 (In4, was In3) 2.70 3.85 1.72 1.60 1.82 0.72", "O 114 (In3) 2.76 6.01 6.18 5.68 6.48 0.07", "O 128 (In4) 2.90 3.38 3.51 3.33 3.66 0.24", "O 76 (In4) 2.96 3.04 3.27 3.02 3.43 0.30", "O 160 (In4) 3.07 -1.93 -2.59 -2.35 -2.74 0.60", "O 117 (In4) 3.19 -0.85 -0.85 -0.80 -0.92 0.59", "O 93 (In4) 3.26 -1.89 2.00 1.88 2.07 0.72", "O 102 (In4) 3.44 -1.07 -1.24 -1.29 -1.22 0.41", "O 112 (In4) 3.52 2.61 2.59 2.53 2.67 0.92", "In 2 (5 O) 3.57 -260 -267 -263 -282 0.15", "In 19 (6 O) 3.68 218 -246 -245 -259 0.36", "In 42 (5 O) 3.71 182 146 145 157 0.60", "In 0 (6 O) 3.73 159 177 175 186 0.61", "O 77 (In3Ga) 3.79 2.32 2.42 2.24 2.61 0.27", "In 24 (5 O) 3.88 -425 -423 -419 -448 0.56", "In 27 (5 O) 3.95 189 178 176 189 0.81"]}, "run_times": ["r²SCAN ground state, with core levels and field gradients, in VASP, 2 runs (180 atoms): 475 to 552 s each on 16 vCPUs (AMD EPYC, Intel Xeon).", "LAK ground state, with core levels and field gradients, in VASP (180 atoms): 861 s on 16 vCPUs (AMD EPYC).", "HSE06 ground state, with core levels and field gradients, in VASP (180 atoms): 2,572 s on 16 vCPUs (AMD EPYC)."]}